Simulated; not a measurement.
{"formula": "MnPtF6", "space_group": "R-3", "property": "shifts of the vibrations at Γ with pressure", "method": {"name": "harmonic modes at Γ, from force constants by displacements in r²SCAN+U, in cells with 2% less and more volume, with the shape and atoms relaxed, in the same magnetic order", "program": "The DFT code, with our own scripts for the modes and their slopes", "known_error": "We haven't tested a magnet's slopes against measurement, but in 14 insulators without moments, half of 62 measured slopes, all under 10 cm⁻¹ per GPa, were met within 0.4."}, "notes": ["A Grüneisen parameter is −d ln ν/d ln V, and a slope is that times the frequency over the bulk modulus, both at zero pressure and 0 K.", "In our tests, two codes' Grüneisen parameters differed by up to 0.15 for lines above 170 cm⁻¹, and mostly by up to 0.4 for those from 90 to 150, and none under 90 was compared. For a line near 90 cm⁻¹ that pressure softens fast, they were −5.9 and −4.4.", "Polar modes are taken at their transverse frequencies.", "The magnetic order lowers the symmetry, and so splits some lines. Their means are given.", "The values leave out spin–orbit coupling.", "The remaining notes are on the crystal's structure and ground state.", "In our tests on five chlorides and bromides, the gap in r²SCAN with a U was up to 1.5 eV too narrow. We have tested no fluoride, whose gap may be several eV too narrow.", "r²SCAN+U can choose the wrong magnetic order, or give one to a crystal that really has none."], "structure": {"cell": {"a": 5.083, "c": 14.201}, "sites": [["Mn", "3a", 0, 0, 0], ["Pt", "3b", 0, 0, 0.5], ["F", "18f", 0.0152, 0.3641, 0.2472]], "relaxed_in": "r²SCAN+U (U = 1.7 eV on Mn)", "starting_structure": "a measured one from the Crystallography Open Database"}, "values": {"highest_mode_slope_cm-1_per_GPa": 3.5, "highest_mode_gruneisen_parameter": 0.16, "least_gruneisen_parameter_of_modes_from_50_cm-1": -0.43, "modes": [{"frequency_cm-1": 123, "symmetry": "Eg", "allowed_in": "Raman", "gruneisen_parameter": 2.4, "slope_cm-1_per_GPa": 11.2, "kinetic_energy_and_motion": "F 100%"}, {"frequency_cm-1": 183, "symmetry": "Eu", "allowed_in": "infrared", "gruneisen_parameter": -0.43, "slope_cm-1_per_GPa": -3.0, "kinetic_energy_and_motion": "Mn 61%, F 29%"}, {"frequency_cm-1": 188, "symmetry": "Au", "allowed_in": "infrared", "gruneisen_parameter": 0.24, "slope_cm-1_per_GPa": 1.8, "kinetic_energy_and_motion": "Mn 57%, F 38%"}, {"frequency_cm-1": 196, "symmetry": "Ag", "allowed_in": "Raman", "gruneisen_parameter": 1.93, "slope_cm-1_per_GPa": 14.6, "kinetic_energy_and_motion": "F 100%"}, {"frequency_cm-1": 219, "symmetry": "Eu", "allowed_in": "infrared", "gruneisen_parameter": 0.08, "slope_cm-1_per_GPa": 0.7, "kinetic_energy_and_motion": "F 85%"}, {"frequency_cm-1": 222, "symmetry": "Ag", "allowed_in": "Raman", "gruneisen_parameter": 1.27, "slope_cm-1_per_GPa": 10.8, "kinetic_energy_and_motion": "F 100%"}, {"frequency_cm-1": 236, "symmetry": "Eg", "allowed_in": "Raman", "gruneisen_parameter": 0.79, "slope_cm-1_per_GPa": 7.2, "kinetic_energy_and_motion": "F 100%"}, {"frequency_cm-1": 251, "symmetry": "Au", "allowed_in": "infrared", "gruneisen_parameter": 0.28, "slope_cm-1_per_GPa": 2.7, "kinetic_energy_and_motion": "F 81%, Pt 19%"}, {"frequency_cm-1": 319, "symmetry": "Au", "allowed_in": "infrared", "gruneisen_parameter": 1.09, "slope_cm-1_per_GPa": 13.5, "kinetic_energy_and_motion": "F 66%, Mn 27%"}, {"frequency_cm-1": 322, "symmetry": "Eu", "allowed_in": "infrared", "gruneisen_parameter": 0.73, "slope_cm-1_per_GPa": 9.0, "kinetic_energy_and_motion": "F 70%, Mn 18%"}, {"frequency_cm-1": 554, "symmetry": "Eu", "allowed_in": "infrared", "gruneisen_parameter": 0.17, "slope_cm-1_per_GPa": 3.6, "kinetic_energy_and_motion": "F 85%, Pt 15%; stretches Pt–F"}, {"frequency_cm-1": 557, "symmetry": "Au", "allowed_in": "infrared", "gruneisen_parameter": 0.25, "slope_cm-1_per_GPa": 5.3, "kinetic_energy_and_motion": "F 83%, Pt 17%; stretches Pt–F"}, {"frequency_cm-1": 561, "symmetry": "Eg", "allowed_in": "Raman", "gruneisen_parameter": 0.2, "slope_cm-1_per_GPa": 4.4, "kinetic_energy_and_motion": "F 100%; stretches Pt–F"}, {"frequency_cm-1": 566, "symmetry": "Ag", "allowed_in": "Raman", "gruneisen_parameter": 0.16, "slope_cm-1_per_GPa": 3.5, "kinetic_energy_and_motion": "F 100%; stretches Pt–F"}], "bulk_modulus_GPa": 26, "percent_change_of_axes_for_1_percent_of_volume": {"a": 0.55, "c": -0.11}}, "ground_state": {"method": "r²SCAN+U", "program": "dft", "energy_above_hull_meV_per_atom": 0, "magnetic_order": "antiferromagnetic"}, "notes_on_the_results": {"notes": ["A separate calculation of its harmonic spectrum, by frozen waves, found no imaginary mode at its own wavevectors."]}, "run_times": {"this_property": ["r²SCAN+U relaxation in a fixed cell, 9 runs (16 atoms, 192 k-points, spin-polarised): from 29 s (3 steps) to 54 s (4 steps) on 16 vCPUs (AMD EPYC), summing to 6.2 min.", "r²SCAN+U finite-difference Γ-point phonons with their ground state, 3 runs (16 atoms, 80 k-points, spin-polarised): 5.8 to 6.9 min each on 16 vCPUs (AMD EPYC), summing to 18 min.", "Together these used 6.6 vCPU-hours."]}}